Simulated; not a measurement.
{"formula": "Y3RhIr2Zn2In", "space_group": "Amm2", "property": "optical response and colour of a metal", "method": {"name": "r²SCAN", "program": "dft", "known_error": "In our tests on 21 metals, its reflectance near 633 nm missed the measured one by 4 percentage points in the median, but by 19 to 28 in copper, TiN and AuAl₂, and in an earlier test by 38 in VN."}, "notes": ["The spectrum is that of independent particles, without local fields or spin–orbit coupling. The free electrons' damping isn't calculated, but taken as 0.1 eV. The transitions between bands are smeared by 0.1 eV, and their lifetimes, which would smooth peaks and dips, are left out.", "A reflectance is a flat surface's at normal incidence, and the colour is that of its mirror reflection in daylight. They and ε are means over polarisations. The film is free-standing and has that mean ε, and the sunlight is AM1.5G. The sphere is far smaller than the wavelength, and a value for a range is a mean over photon energy.", "The lowest plasmon is taken as the first energy at which ε₁ rises through zero with an ε₂ under 2, or under 5 if that zero is sharp. The strongest peak of energy loss can lie far higher. Over 8 eV ε₁ often grazes zero, so the plasmon can be many eV wide, and another zero could have counted. Its energy hasn't been tested against measurement."], "structure": {"cell": {"a": 3.886, "b": 12.571, "c": 7.236}, "sites": [["Y", "2a", 0, 0, 0], ["Y", "4d", 0, 0.2084, 0.3983], ["Rh", "2a", 0, 0, 0.6135], ["Ir", "4e", 0.5, 0.1682, 0.1002], ["Zn", "4e", 0.5, 0.1272, 0.7276], ["In", "2b", 0.5, 0, 0.3573]], "relaxed_in": "r²SCAN", "starting_structure": "a calculated one from the Open Quantum Materials Database"}, "values": {"unscreened_plasma_energy_of_free_electrons_eV": 3.47, "least_unscreened_plasma_energy_over_polarisations_eV": 3.17, "polarisation_of_plasmon_and_onset": "along a", "lowest_plasmon_eV": 13.68, "interband_onset_eV": null, "reflectance_percent": {"450 nm": 53, "550 nm": 56, "633 nm": 57, "650 nm": 57}, "permittivity_at_633_nm": {"ε1": -3.2, "ε2": 19}, "interband_ε2": {"0.5 eV": 84, "0.75 eV": 57, "1 eV": 32, "1.25 eV": 36, "1.5 eV": 32, "2 eV": 19, "3 eV": 15, "5 eV": 7.2}, "plasmonic_quality_−ε1/ε2_at_633_nm": 0.17, "colour_CIELAB": {"L*": 79, "a*": -1, "b*": 2, "C*": 2}, "sunlight_absorbed_by_an_opaque_piece_percent": 39, "daylight_through_a_10_nm_film_percent": 23, "width_of_hyperbolic_range_eV": 0.0, "absorption_of_a_small_sphere_in_water_um2_per_um3": {"400 to 700 nm": 15, "700 to 1350 nm": 4.6}, "mean_interband_ε2_from_800_to_2500_nm": 46}, "ground_state": {"method": "r²SCAN", "program": "dft", "energy_above_hull_meV_per_atom": 25, "magnetic_order": "none"}, "notes_on_the_results": {"notes": ["The free electrons' plasma energy is 3.47 eV (3.7 along a, 3.2 along b and 3.5 along c). The plasmon is given for light polarised along a, where the crystal conducts best. That polarisation's ε₁ first rises through zero at 1.05 eV, but with an ε₂ of 22 that is too damped to count as a plasmon. The lowest zero that is sharp, or has little loss, is the plasmon at 13.68 eV.", "For light polarised along a, the ε₂ of the transitions between bands is already over 1 at 0.3 eV, the lowest energy that is looked at, so no onset is given. A clear window, in which it stays under 1 just above the plasmon, is looked for only where the plasmon lies under 5 eV.", "At 633 nm, depending on the polarisation, it reflects 55% along a, 57% along b and 58% along c, a contrast of 3 points.", "The absorption of a small sphere of it in water has no strong, clear peak between 0.5 and 5 eV, but rises to 67 μm² per μm³ by 5 eV. The sphere's plasmon needs ε₁ near −3.5 and a small ε₂.", "From 2.04 eV to 2.19 eV, ε₁ is negative for one polarisation and positive for another, and that is the widest of several such stretches. But to count as hyperbolic it has to be larger in size than ε₂ in both, and no such range is 0.05 eV wide. Within that stretch it comes nearest at 2.12 eV, where ε is 0.84 + 21i along a, −2.6 + 19i along b and −1.7 + 18i along c."]}, "run_times": {"this_property": ["r²SCAN single point with independent-particle optics (9 atoms, 360 k-points, 180-point k-mesh for the optics, 144 bands, k·p interpolation between the k-points): 98 s on 4 vCPUs (Intel Xeon)."]}}